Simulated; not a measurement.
{"material": "amorphous Sb₄₈Ge₁₇Te₃₅", "nominal_atomic_percent": {"Ge": 17.0, "Sb": 48.0, "Te": 35.0}, "how_its_cells_were_made": "A learned potential (a NEP) cooled 6 melts of about 100 atoms (starting temperature 1200 K) at 0.7 to 2.1 K/ps, under 0.3 GPa, and another, PET-MAD, annealed them. VASP, in r²SCAN+rVV10 without spin, then relaxed each glass's atoms and volume at 0 K. The melts were cooled under a load, which was chosen to bring six trial glasses near their measured densities. So fast a quench leaves more disorder than a real glass has, and the composition may really crystallise or unmix.", "cell": "Number 2 of 6. One cell's values scatter about the glass's.", "atoms_in_the_cell": {"Ge": 17, "Sb": 48, "Te": 35}, "structure": {"method": "A learned potential's quench, last relaxed in r²SCAN+rVV10 by our DFT code.", "cubic_cell_side_angstrom": 14.842, "positions_angstrom": {"Ge": [[1.27, 12.83, 14.77], [8.62, 6.17, 4.07], [14.46, 9.52, 10.09], [9.75, 5.44, 6.26], [4.95, 2.71, 12.08], [3.82, 9.65, 4.64], [3.66, 7.29, 14.47], [5.58, 1.54, 5.54], [5.69, 14.3, 13.45], [1.72, 0.39, 7.49], [13.87, 10.63, 12.34], [5.8, 4.26, 1.14], [12.09, 3.84, 12.1], [11.44, 2.64, 0.7], [8.57, 2.03, 3.11], [12.78, 10.98, 4.3], [8.35, 13.53, 9.58]], "Sb": [[9.4, 12.69, 3.43], [2.45, 3.43, 12.79], [10.82, 12.8, 7.14], [4.28, 12.92, 2.11], [1.85, 11.07, 6.18], [14.07, 2.0, 0.33], [13.1, 11.01, 1.59], [10.96, 13.37, 13.44], [13.19, 13.38, 5.51], [11.67, 14.55, 3.41], [2.64, 10.69, 1.08], [3.56, 14.42, 5.69], [10.29, 10.63, 5.22], [3.15, 3.89, 0.73], [7.91, 11.01, 8.67], [11.31, 8.86, 13.14], [6.97, 10.3, 14.15], [1.65, 3.92, 6.39], [9.85, 10.07, 10.6], [13.84, 6.09, 7.16], [6.78, 8.98, 1.88], [12.52, 0.23, 9.53], [7.26, 8.66, 6.17], [2.37, 1.78, 2.62], [4.92, 12.59, 7.49], [13.93, 8.27, 1.37], [4.13, 9.89, 13.57], [3.24, 12.04, 9.88], [2.48, 2.59, 8.86], [14.38, 9.3, 5.71], [11.74, 6.73, 0.19], [6.65, 4.24, 10.67], [8.27, 13.53, 12.27], [13.15, 7.12, 9.83], [8.53, 14.09, 5.81], [10.18, 1.51, 5.2], [14.72, 3.3, 2.85], [9.78, 0.95, 9.02], [11.1, 8.64, 8.44], [6.13, 0.06, 8.83], [5.42, 3.35, 8.22], [10.5, 10.93, 0.21], [5.04, 6.65, 10.5], [4.2, 7.5, 2.88], [8.71, 4.48, 2.06], [13.17, 10.62, 8.0], [0.96, 5.64, 1.47], [12.76, 3.5, 8.04]], "Te": [[3.94, 5.79, 8.03], [6.0, 11.05, 3.84], [11.84, 7.1, 5.41], [4.72, 9.1, 7.12], [0.01, 1.6, 5.87], [6.21, 6.3, 14.29], [14.0, 14.12, 1.26], [1.75, 6.64, 3.99], [10.09, 4.07, 13.75], [8.79, 7.87, 12.12], [0.84, 12.64, 12.22], [13.72, 5.58, 13.22], [4.22, 0.38, 10.94], [8.84, 1.42, 11.63], [3.09, 14.75, 14.75], [9.61, 0.77, 0.96], [1.51, 12.97, 4.15], [9.43, 8.32, 2.64], [6.4, 2.1, 14.2], [2.17, 9.39, 9.48], [6.07, 6.33, 4.75], [11.46, 4.15, 2.85], [11.88, 12.57, 10.87], [0.67, 13.01, 8.4], [3.83, 3.42, 4.51], [8.15, 6.83, 8.08], [0.63, 8.85, 13.92], [13.17, 1.43, 12.02], [2.65, 6.19, 12.05], [7.67, 3.21, 6.4], [0.14, 4.19, 9.72], [6.78, 12.83, 0.68], [6.32, 0.75, 3.1], [5.94, 10.9, 10.71], [10.83, 4.5, 9.92]]}}, "density": {"method": "The volume that VASP's r²SCAN+rVV10 gave after the learned potential's quench.", "known_error": "It was about 4% under the measured density in 32 chalcogenide glasses and films.", "g_per_cm3": 5.86}, "thermal_conductivity": {"method": "Calculated by the harmonic theory of Allen and Feldman, in r²SCAN+rVV10 without spin, by our plane-wave PAW DFT code. That relaxed the cell's atoms again at its volume, to 0.003 eV/Å, and found its force constants by perturbation theory, at 300 eV and Γ. They were interpolated to 4×4×4 wavevectors. The long-ranged forces of the Born charges are left out in this cell, where the filled and empty levels at that k-point, which may be a defect's, lie within 0.5 eV, and the levels there are smeared by 0.05 eV. A mode's diffusivity sums its couplings to the others by the heat flux, and we gave that sum's delta function a Gaussian's standard deviation of 0.3 meV, which is four spacings of the lower half of the modes. The modes have Bose–Einstein statistics, and the structure is frozen at every temperature. Anharmonicity, the long free paths of sound waves, any electrons' heat and a film's interfaces are left out.", "known_error": "It usually reads low, and it failed its check on changes. For about 35 chalcogenide glasses and films at room temperature, it gave a median of about 0.75 of the measured value, and 0.6 to 1.15 for eight in ten. Most bulk selenides read about 0.7, as did Ge₂Sb₂Te₅, the best-measured film, while one laboratory's films and two Te-rich glasses mostly read high. It followed the changes among bulk Ge–Ga–Se glasses, but among like tellurides it did worse than assuming none. Other temperatures are unchecked, and many such glasses soften or crystallise below 600 K.", "at_300_k_w_per_m_k": 0.151, "along_x_y_and_z_at_300_k_w_per_m_k": [0.161, 0.159, 0.134], "by_temperature_w_per_m_k": {"100 K": 0.142, "150 K": 0.148, "200 K": 0.15, "250 K": 0.151, "300 K": 0.151, "400 K": 0.152, "500 K": 0.152, "600 K": 0.152}}, "notes_on_the_results": {"remarks": ["1 of the 6 melts showed Bragg peaks at first, and ended amorphous only when cooled again, faster."]}, "run_times": ["r²SCAN+rVV10 relaxation, perturbation theory and Allen–Feldman sums in our DFT code (100 atoms): 2,880 s on 16 vCPUs (AMD EPYC)."]}